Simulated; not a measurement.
{"formula": "Li2USn3Se6", "space_group": "C2/m", "property": "relaxed structure and formation energy", "method": {"name": "r²SCAN+rVV10", "program": "dft", "known_error": "On compounds of Pa to Cm in our tests, with or without rVV10, it missed over 50 measured formation enthalpies by 0.07 to 0.08 eV per atom and 147 volumes by 2.2% on average. Its competing phases and elements may have used any of our builds. Put on one zero, their energies agreed within 0.13 meV per atom in nine of ten, but about one magnetic run in fifty ended in another state."}, "notes": ["A learned potential took the relaxation's first steps, and DFT finished it. No distortion of lower symmetry was looked for, except any that an order of spins or orbitals brings, so the crystal may be unstable against one.", "The values with spin–orbit coupling rest on a further run, with no atom moved and the spins started along c. All the others leave it out. With Pa to Cm we haven't tested the coupling's effect on the formation energy against measurement, and it can differ much between functionals and between programs.", "The hull is built from a list of measured and predicted phases of these elements, in the same method. Most of those were relaxed by a learned potential and then loosely by DFT, which in a few left the potential's cell as it was.", "In our tests the cohesive energies of Th to Cm missed by up to 1 eV per atom.", "A label such as Sn1 counts that element's sites, in the structure's order.", "The formation energy is relative to bcc Li, α-U, grey Sn and trigonal Se.", "Our list of phases has no other structure of this formula, so none was compared.", "A partly filled 5f shell has several states in r²SCAN, and a calculation can end in one that is up to 0.1 eV per atom above the lowest, with another gap and another ranking of the magnetic orders.", "The moments on uranium are the spins alone, without the orbital moment, which opposes the spin and is usually as large or larger. The real moments on uranium, and their order, may be quite different, or they may vanish.", "Uranium has no stable isotope, so this crystal is radioactive.", "Its gap is called direct or indirect in the zone of the magnetic cell, which is twice as large as the crystal's primitive cell and folds its bands. r²SCAN puts the filled 5f levels of uranium too high and the empty ones too low, so the real gap may be much wider than r²SCAN's.", "r²SCAN+rVV10 can choose the wrong magnetic order, or give one to a crystal that really has none."], "caution": "Some of these results are doubtful; see the notes after them.", "structure": {"cell": {"a": 7.09, "b": 12.279, "c": 7.351, "beta": 108.08}, "sites": [["Li", "4g", 0, 0.3228, 0], ["U", "2a", 0, 0, 0], ["Sn", "2d", 0, 0.5, 0.5], ["Sn", "4h", 0, 0.1639, 0.5], ["Se", "4i", 0.2413, 0, 0.7504], ["Se", "8j", 0.2419, 0.1618, 0.2289]], "relaxed_in": "r²SCAN+rVV10", "before_relaxation": {"source": "a calculated one from the Alexandria database", "space_group": "C2/m", "cell": {"a": 7.149, "b": 12.413, "c": 7.384, "beta": 108.15}, "sites": [["Li", "4g", 0, 0.3222, 0], ["U", "2a", 0, 0, 0], ["Sn", "2d", 0, 0.5, 0.5], ["Sn", "4h", 0, 0.1641, 0.5], ["Se", "4i", 0.2407, 0, 0.7531], ["Se", "8j", 0.2407, 0.1612, 0.2268]]}}, "values": {"formation_energy_eV_per_atom": -0.933, "energy_above_hull_meV_per_atom": 54, "cohesive_energy_eV_per_atom": 3.92, "band_gap_eV": 0.47, "gap_is_direct": false, "least_direct_gap_eV": 0.64, "density_g_per_cm3": 5.91, "volume_Å3_per_atom": 25.35, "magnetic_order": "antiferromagnetic", "kind_of_order_is_decided_in_this_method": true, "net_moment_μB_per_formula_unit": 0.0, "formation_energy_with_spin_orbit_eV_per_atom": -0.927, "band_gap_with_spin_orbit_eV": 0.47, "dimensions_of_bonding": 3, "is_polar": false, "nearest_neighbours_Å": {"Li–Se": 2.81, "U–Se": 2.82, "Sn–Se": 2.9}, "neighbours": {"Li": "6 Se (2 at 2.81, 2 at 2.85 and 2 at 3.06 Å) [LiSe₆ octahedron, angles 86 to 94°]", "U": "6 Se (4 at 2.82 and 2 at 2.87 Å) [USe₆ octahedron]", "Sn1": "6 Se (2 at 2.97 and 4 at 3.00 Å) [SnSe₆ octahedron, angles 83 to 97°]", "Sn2": "6 Se (2 at 2.90, 2 at 3.01 and 2 at 3.10 Å) [SnSe₆ octahedron, angles 85 to 95°]", "Se1": "1 U at 2.87 Å, 3 Sn (2 at 2.90 and 1 at 2.97 Å) and 2 Li at 3.06 Å", "Se2": "2 Li at 2.81 and 2.85 Å, 1 U at 2.82 Å and 3 Sn (1 at 3.00, 1 at 3.01 and 1 at 3.10 Å)"}, "shortest_distances_of_other_pairs_Å": {"Li–U": 3.96, "Li–Li": 3.97}, "lowest_mixture_of_other_formulas": [{"formula": "SnSe", "space_group": "Pnma", "share_of_atoms": 0.5, "formation_energy_eV_per_atom": -0.478, "structure_is_from": "the Materials Project"}, {"formula": "Li2USe3", "space_group": "C2/m", "share_of_atoms": 0.5, "formation_energy_eV_per_atom": -1.497, "structure_is_by_analogy": true}], "energy_above_that_mixture_meV_per_atom": 54}, "notes_on_the_results": {"notes": ["Through its 6 Se, Li shares edges with 3 Li, 3 U and 6 Sn, and corners with 6 Sn. Through its 6 Se, U shares edges with 6 Li and 6 Sn, and corners with 6 Sn. Through its 6 Se, each Sn shares edges with 4 Li, 2 U and 6 Sn, and corners with 4 Li and 2 U.", "Spin–orbit coupling changes the gap by at most a third, and on average narrows the direct gaps by under a third of the least one, so the bands are taken not to be inverted by it. Its band edges weren't searched for again with spin–orbit coupling, so its gap with that may be too wide."]}, "run_times": {"relaxation_and_ground_state": ["The learned potential PET-OMat, first guess at the structure, which DFT may not use (12 atoms): 9 s on 4 vCPUs (AMD EPYC).", "r²SCAN+rVV10 single point, 2 runs (12 atoms): 29 s (63 k-points, light settings) and 47 s (40 k-points, spin-polarised) on 4 vCPUs (Intel Xeon).", "r²SCAN+rVV10 single point, 11 runs (spin-polarised): from 12 s (12 atoms, 63 k-points, light settings) to 55 s (24 atoms, 80 k-points) on 16 vCPUs (Intel Xeon), summing to 4.9 min.", "r²SCAN+rVV10 relaxation, with its SCF unconverged (12 atoms, 4×4×4 k-mesh, spin-polarised): 2.4 min on 16 vCPUs (Intel Xeon).", "r²SCAN+rVV10 relaxation (12 atoms, 4×4×4 k-mesh, spin-polarised, 5 steps): 10 min on 16 vCPUs (Intel Xeon).", "r²SCAN+rVV10 single point with band energies, 4 runs (24 atoms, spin-polarised): from 38 s (24 k-points, bands at 13 k-points) to 1.8 min (80 k-points, bands at 88 k-points) on 16 vCPUs (Intel Xeon), summing to 4.9 min.", "r²SCAN+rVV10+SOC single point with band energies (24 atoms, 24 k-points, bands at 13 k-points): 3.9 min on 16 vCPUs (Intel Xeon).", "Together these used 7.1 vCPU-hours."]}}